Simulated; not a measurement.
{"molecule": "Ni(OAc)2", "what": "How bis(acetato)nickel ionises, takes up an electron and breaks into ions, in the gas", "formula": "C4H6NiO4", "ligands": {"OAc": "acetato"}, "about": "Each species is calculated as one molecule in vacuum, in its lowest form found. Molecules are chosen to fill series, and some have never been made.", "series": ["The ions of M(OAc)2, in the gas", "The ions of NiX2, in the gas", "Ions by the loss of OAc from M(OAc)2, in the gas", "Ions by the loss of X from NiX2, in the gas"], "method": {"program": "PySCF 2.15.1, with density fitting. Our own code converges most of its orbitals, by direct minimisation, moves the atoms, and does some of its sums in a faster order.", "structures": "Relaxed in ωB97X-D3(BJ) and def2-TZVP (def2-SVP on C and H past 12 atoms), with core potentials beyond Kr, and with diffuse s and p functions for an anion. Differences of its forces gave the harmonic vibrations. Hirshfeld's charges and spins rest on spherical, spin-restricted Hartree–Fock atoms in their ground configurations, with fractional fillings.", "search": "A neutral's shapes, conformers and spins were searched with the learned potential OrbMol-v2, and then with DFT. Each ion was relaxed in its likely spins, first in def2-SVP, from the neutral's structure, from forms that the potential proposed and, with up to 8 atoms, from stretched and bent ones. It's the lowest form that any start reached, even if its bonds changed. Other isomers weren't searched for, and may lie lower.", "energies": "Differences of single points on those structures, with all electrons and scalar relativity (X2C), in x2c-TZVPPall with diffuse s, p and d functions (on H, x2c-TZVPall with a diffuse s). Each electronic state is the lowest found in ωB97X-D3(BJ), and the other methods start from it. Open shells are unrestricted, and so is a singlet where that was found to lower it. The main method is ωB97M-V, whose VV10 term is added after convergence, and B2GP-PLYP is a double hybrid. Each species has the spin that is lowest in ωB97M-V, unless all three other functionals put another lower. PBE0, and r²SCAN more so, tend to spread a hole or an extra electron too widely, which makes such ions too stable. An anion counts only if it holds its electron, in ωB97M-V and at its own structure, since the energy of one that doesn't depends on the basis.", "shared_terms": "Every method's value includes the same spin–orbit shift, from two-component X2C with Boettger's screening, in a split-valence basis, with 30% exact and 70% non-collinear Slater exchange, whose spin part is scaled where a transition metal's spin would otherwise change. In tests that scaling itself lowered a state by up to 0.14 eV (2% of an ionisation energy), and which states had it isn't recorded. The shift can also miss much of a degenerate level's lowering, which matters most in small radicals of heavy metals. Adiabatic values and thresholds are for 0 K, with the same unscaled zero-point energies. Vertical ones have none. An affinity is positive where the anion lies below the neutral.", "neutrals_whose_search_was_refined_in_PBE0-D3(BJ)_in_dft": ["Ni(OAc)2", "Ni(OAc)", "OAc"]}, "checks_against_measurements": ["On 24 measured vertical ionisation energies of transition metals' compounds (d⁰ and d¹⁰ halides and oxides, metallocenes and two carbonyls), ωB97M-V is off by a mean of 0.22 eV (2.3%), which passes the limit of 5% that was set beforehand, as do its trends. It had no case like this one, so this counts as unchecked.", "On 23 measured adiabatic ionisation energies of transition metals' compounds (small oxides, carbonyls, Cp compounds and three monofluorides), ωB97M-V is off by a mean of 0.22 eV (2.9%), which passes the limit of 5% that was set beforehand, as do its trends. It had no case like this one, so this counts as unchecked.", "On 36 measured adiabatic electron affinities of transition metals' compounds (mostly oxides and carbonyls, with only two halides), ωB97M-V is off by a mean of 0.20 eV (9.8%), which passes the limit of 12% that was set beforehand, as do its trends. It had no case like this one, so this counts as unchecked.", "On 14 measured vertical detachment energies (two thirds of them of metal halides' closed-shell anions), ωB97M-V is off by a mean of 0.13 eV (2.7%), but that is too few to judge. It gave no value for 1 more. Its mean signed error is -2.0%, and its largest is 0.22 eV. Its differences between related molecules are 17% off, and 5 of the 5 that are clearly not zero have the right sign. The other methods' mean errors are PBE0-D3(BJ) 11.1% on 14, r²SCAN-D4 15.0% on 14, B2GP-PLYP-D3(BJ) 5.4% on 14, CCSD(T) 1.2% on 14.", "On 16 measured thresholds of dissociative ionisation (of halomethanes, three hydrides and three carbonyls), ωB97M-V is off by a mean of 0.25 eV (2.1%), which passes the limit of 3% that was set beforehand, as do its trends. It had no case like this one, so this counts as unchecked.", "Vertical affinities and the other thresholds have no check of their own."], "check_of_the_search": "120 of these molecules, of up to 25 atoms, were drawn at random and calculated again from other starts, with twice the search. Of 63 main-group ones, 59 kept their ionisation energies and adiabatic affinity within 0.05 eV (about 0.5% of an ionisation energy), and in 1 a value changed by over 0.2 eV or only one search found the ion. Of 57 with a transition metal, 54 kept their ionisation energies and adiabatic affinity within 0.05 eV (about 0.5% of an ionisation energy), and in none a value changed by over 0.2 eV or only one search found the ion.", "check_in_a_second_code": "Psi4 1.11 repeated ωB97M-V's single points for 56 small molecules drawn at random, from its own first guess and with no search for the electronic state. Of 99 adiabatic ionisation energies and affinities, 88 agree within 0.02 eV (about 0.2% of an ionisation energy, or 1% of an affinity), and 9 differ by over 0.1 eV. In 8 of those Psi4's total energies are the higher, as they would be if it stopped in a higher state. The median difference is 0.3 meV. ", "doubts": ["Some of these results are doubtful; see the notes after them."], "ionisation": {"vertical_ionisation_energy": {"eV": {"ωB97M-V": 10.15, "PBE0-D3(BJ)": 9.82, "r²SCAN-D4": 9.31, "B2GP-PLYP-D3(BJ)": 10.62}, "agreement": "They agree on its sign, and span 1.31 eV (13% of ωB97M-V's).", "of_which_eV": {"spin–orbit": -0.01}}, "adiabatic_ionisation_energy": {"eV": {"ωB97M-V": 9.06, "PBE0-D3(BJ)": 8.81, "r²SCAN-D4": 8.24, "B2GP-PLYP-D3(BJ)": 9.05}, "agreement": "They agree on its sign, and span 0.82 eV (9% of ωB97M-V's).", "of_which_eV": {"zero-point": 0.01, "spin–orbit": -0.01}}, "the_ion's_relaxation_from_the_neutral's_structure_in_ωB97M-V_eV": -1.09, "the_orbital_that_is_emptied_in_ωB97M-V": {"percent_on": {"Ni 3d": 92, "O 2p": 8}, "rms_radius_Å": 0.9, "without_that_electron_it_is_a": "quartet"}}, "attachment": {"vertical_electron_affinity": {"eV": {"ωB97M-V": 0.74, "PBE0-D3(BJ)": 0.65, "r²SCAN-D4": 0.66, "B2GP-PLYP-D3(BJ)": 1.18}, "agreement": "They agree on its sign, and span 0.53 eV (72% of ωB97M-V's).", "of_which_eV": {"spin–orbit": 0.0}}, "adiabatic_electron_affinity": {"eV": {"ωB97M-V": 1.61, "PBE0-D3(BJ)": 1.5, "r²SCAN-D4": 1.41, "B2GP-PLYP-D3(BJ)": 2.02}, "agreement": "They agree on its sign, and span 0.61 eV (38% of ωB97M-V's).", "of_which_eV": {"zero-point": 0.08, "spin–orbit": 0.0}}, "anion's_vertical_detachment_energy": {"eV": {"ωB97M-V": 2.01, "PBE0-D3(BJ)": 1.91, "r²SCAN-D4": 1.9, "B2GP-PLYP-D3(BJ)": 2.4}, "agreement": "They agree on its sign, and span 0.50 eV (25% of ωB97M-V's).", "of_which_eV": {"spin–orbit": -0.01}}, "the_ion's_relaxation_from_the_neutral's_structure_in_ωB97M-V_eV": -0.8, "the_extra_electron's_orbital_in_the_relaxed_anion_in_ωB97M-V": {"percent_on": {"Ni 3d": 86, "Ni 4s": 12}, "rms_radius_Å": 1.0, "without_that_electron_it_is_a": "triplet"}}, "breaking": {"a_threshold_is": "The least energy that an electron has to bring, for two parts at rest in their lowest forms. An ion can appear later than that, since no barrier or rate of breaking is calculated, and attachment happens only at the molecule's resonances, which aren't calculated either. A negative threshold means that the step gives out energy. To break a bond into neutrals or an ion pair, an electron usually has to excite the molecule first, which can take several eV more than the energy given. Only the breaks that are listed were calculated, and another, such as one within a ligand or the loss of H2 or HX, may need less.", "breaks": [{"parts": [{"species": "Ni(OAc)", "name": "(acetato)nickel", "spins": {"Ni(OAc)": "doublet", "Ni(OAc)⁺": "triplet", "Ni(OAc)⁻": "triplet"}, "in_ωB97M-V_eV": {"adiabatic ionisation energy": 7.94, "adiabatic electron affinity": 0.69}}, {"species": "OAc", "name": "the neutral radical of the acetato ligand", "spins": {"OAc": "doublet", "OAc⁺": "singlet", "OAc⁻": "singlet"}, "in_ωB97M-V_eV": {"adiabatic ionisation energy, to OAc⁺ (rearranged)": 7.61, "adiabatic electron affinity": 3.23}, "notes": ["OAc⁺ has 1 stretched or broken C–C bond (2.47 Å) and 1 new C–O contact at a bonding distance (1.56 Å).", "In the search's def2-SVP, the lowest form with the neutral's bonds is a triplet 3.3 eV higher, which may not be a minimum."]}], "thresholds": [{"bond dissociation energy at 0 K": "Ni(OAc)2 → Ni(OAc) + OAc", "eV": {"ωB97M-V": 4.21, "PBE0-D3(BJ)": 4.08, "r²SCAN-D4": 4.17, "B2GP-PLYP-D3(BJ)": 3.75}, "agreement": "They agree on its sign, and span 0.46 eV (11% of ωB97M-V's).", "of_which_eV": {"zero-point": -0.15, "spin–orbit": 0.0}}, {"dissociative ionisation": "e⁻ + Ni(OAc)2 → Ni(OAc)⁺ + OAc + 2 e⁻", "eV": {"ωB97M-V": 12.16, "PBE0-D3(BJ)": 11.9, "r²SCAN-D4": 11.9, "B2GP-PLYP-D3(BJ)": 12.14}, "agreement": "They agree on its sign, and span 0.26 eV (2% of ωB97M-V's).", "of_which_eV": {"zero-point": -0.14, "spin–orbit": -0.01}, "dissociation_energy_of_Ni(OAc)2⁺_into_these_in_ωB97M-V_eV": 3.09}, {"dissociative ionisation": "e⁻ + Ni(OAc)2 → Ni(OAc) + OAc⁺ (rearranged) + 2 e⁻", "eV": {"ωB97M-V": 11.82, "PBE0-D3(BJ)": 11.96, "r²SCAN-D4": 12.19, "B2GP-PLYP-D3(BJ)": 11.37}, "agreement": "They agree on its sign, and span 0.82 eV (7% of ωB97M-V's).", "of_which_eV": {"zero-point": -0.05, "spin–orbit": 0.0}, "dissociation_energy_of_Ni(OAc)2⁺_into_these_in_ωB97M-V_eV": 2.76}, {"dissociative attachment": "e⁻ + Ni(OAc)2 → Ni(OAc)⁻ + OAc", "eV": {"ωB97M-V": 3.52, "PBE0-D3(BJ)": 3.24, "r²SCAN-D4": 3.24, "B2GP-PLYP-D3(BJ)": 2.97}, "agreement": "They agree on its sign, and span 0.55 eV (16% of ωB97M-V's).", "of_which_eV": {"zero-point": -0.16, "spin–orbit": 0.0}, "dissociation_energy_of_Ni(OAc)2⁻_into_these_in_ωB97M-V_eV": 5.13}, {"dissociative attachment": "e⁻ + Ni(OAc)2 → Ni(OAc) + OAc⁻", "eV": {"ωB97M-V": 0.98, "PBE0-D3(BJ)": 1.07, "r²SCAN-D4": 1.31, "B2GP-PLYP-D3(BJ)": 0.59}, "agreement": "They agree on its sign, and span 0.72 eV (73% of ωB97M-V's).", "of_which_eV": {"zero-point": -0.11, "spin–orbit": 0.0}, "dissociation_energy_of_Ni(OAc)2⁻_into_these_in_ωB97M-V_eV": 2.59}, {"ion pair": "e⁻ + Ni(OAc)2 → Ni(OAc)⁺ + OAc⁻ + e⁻", "eV": {"ωB97M-V": 8.93, "PBE0-D3(BJ)": 8.89, "r²SCAN-D4": 9.03, "B2GP-PLYP-D3(BJ)": 8.97}, "agreement": "They agree on its sign, and span 0.14 eV (2% of ωB97M-V's).", "of_which_eV": {"zero-point": -0.11, "spin–orbit": -0.01}}]}], "notes": ["In ωB97M-V the lowest dissociative ionisation here is e⁻ + Ni(OAc)2 → Ni(OAc) + OAc⁺ (rearranged) + 2 e⁻, at 11.82 eV. Another is lower in PBE0-D3(BJ) and r²SCAN-D4.", "Of the thresholds given, the lowest whose ion keeps its own bonds is e⁻ + Ni(OAc)2 → Ni(OAc)⁺ + OAc + 2 e⁻, at 12.16 eV.", "In ωB97M-V the lowest dissociative attachment here is e⁻ + Ni(OAc)2 → Ni(OAc) + OAc⁻, at 0.98 eV. It's the lowest in the other methods too."]}, "structures": [{"species": "Ni(OAc)2", "spin": "triplet", "⟨S²⟩_in_ωB97M-V": 2.0, "spins_relaxed": ["singlet", "triplet"], "electronic_energies_of_other_low_spins_over_this_one_eV": {"singlet": {"ωB97M-V": 0.02, "PBE0-D3(BJ)": 0.04, "r²SCAN-D4": -0.06, "B2GP-PLYP-D3(BJ)": 0.22, "note": "This is a mixture of spins (⟨S²⟩ is 0.44 in ωB97M-V), so the pure singlet's gap may differ much."}}, "in_ωB97X-D3(BJ)": {"parts": [{"part": "Ni", "count": 1, "Hirshfeld_charge_e": 0.5, "Hirshfeld_spin": 1.72}, {"part": "OAc", "count": 2, "distances_Å": {"Ni–O": [1.993, 2.031]}, "Hirshfeld_charge_e": -0.25, "Hirshfeld_spin": 0.14}], "angles_degrees": {"O–Ni–O": [66, 116, 124, 164]}, "zero_point_energy_eV": 2.832, "atoms_Å": "Ni 0.000 0.000 0.000; O -0.399 -1.052 1.691; C -1.579 -1.210 1.251; C -2.630 -1.911 2.059; O -1.855 -0.722 0.102; H -3.333 -2.434 1.398; H -2.167 -2.604 2.774; H -3.191 -1.149 2.623; O 1.835 0.496 -0.598; C 1.612 1.697 -0.220; C 2.687 2.739 -0.306; O 0.465 1.961 0.254; H 3.336 2.631 0.577; H 3.301 2.576 -1.202; H 2.250 3.745 -0.302"}}, {"species": "Ni(OAc)2⁺", "spin": "doublet", "⟨S²⟩_in_ωB97M-V": 0.79, "spins_relaxed": ["doublet", "quartet"], "starts_relaxed": {"by the learned potential": 48, "by DFT": 5}, "in_ωB97X-D3(BJ)": {"parts": [{"part": "Ni", "count": 1, "Hirshfeld_charge_e": 0.65, "Hirshfeld_spin": 1.06}, {"part": "OAc", "count": 2, "distances_Å": {"Ni–O": [1.853, 1.853]}, "Hirshfeld_charge_e": 0.18, "Hirshfeld_spin": -0.03}], "angles_degrees": {"O–Ni–O": [70, 110, 180]}, "zero_point_energy_eV": 2.838, "atoms_Å": "Ni 0.000 0.000 0.000; O -0.574 -0.289 1.738; C 0.125 -1.371 1.780; C 0.228 -2.255 2.955; O 0.744 -1.561 0.666; H 1.085 -1.909 3.559; H 0.422 -3.288 2.635; H -0.683 -2.182 3.565; O 0.571 0.287 -1.739; C -0.132 1.366 -1.783; C -0.244 2.243 -2.963; O -0.746 1.559 -0.667; H -1.095 1.883 -3.567; H -0.452 3.275 -2.648; H 0.668 2.178 -3.570"}}, {"species": "Ni(OAc)2⁻", "spin": "doublet", "⟨S²⟩_in_ωB97M-V": 0.76, "spins_relaxed": ["doublet", "quartet"], "starts_relaxed": {"by the learned potential": 26, "by DFT": 3}, "in_ωB97X-D3(BJ)": {"parts": [{"part": "Ni", "count": 1, "Hirshfeld_charge_e": 0.06, "Hirshfeld_spin": 0.93}, {"part": "OAc", "count": 2, "distances_Å": {"Ni–O": [2.135, 2.166]}, "Hirshfeld_charge_e": -0.53, "Hirshfeld_spin": 0.04}], "angles_degrees": {"O–Ni–O": [62, 118, 180]}, "zero_point_energy_eV": 2.756, "atoms_Å": "Ni 0.000 0.000 0.000; O 1.904 -0.925 0.278; C 2.441 0.212 0.161; C 3.960 0.322 0.226; O 1.763 1.257 -0.036; H 4.396 -0.547 0.738; H 4.354 0.356 -0.803; H 4.255 1.255 0.729; O -1.764 -1.258 0.038; C -2.441 -0.212 -0.159; C -3.962 -0.313 -0.220; O -1.904 0.925 -0.279; H -4.371 0.443 -0.907; H -4.366 -0.111 0.786; H -4.275 -1.322 -0.524"}}], "notes_on_the_results": {"doubts": ["The methods disagree on the spin of Ni(OAc)2: the singlet is lower in r²SCAN-D4, by up to 0.06 eV. The relaxed Ni(OAc)2 is taken as the triplet in every method.", "In the reference determinant of B2GP-PLYP-D3(BJ), Ni(OAc)2⁺ is a mixture of spins (⟨S²⟩ is 1.02, against 0.75 for a pure doublet), which makes B2GP-PLYP-D3(BJ) less sure.", "In B2GP-PLYP-D3(BJ), Ni(OAc)2⁺ slid away from the electronic state that it started in.", "The singlet of Ni(OAc)⁻ lies too close to its triplet to be sure of its spin.", "In B2GP-PLYP-D3(BJ), Ni(OAc)2⁺ at the neutral's structure slid away from the electronic state that it started in."]}, "run_times": ["ωB97X-D3(BJ) relaxations of a neutral species, with its vibrations, and its single points in four functionals and with spin–orbit coupling, and its ions at that structure, its Hartree–Fock orbitals and its dipole in small fields, in PySCF (15 atoms): 3,392 s on 8 vCPUs (AMD EPYC).", "search over the ions' shapes, conformers and spins, with the learned potential OrbMol-v2, 3 runs (7 to 15 atoms): 35 to 129 s each on 4 vCPUs (AMD EPYC).", "ωB97X-D3(BJ) relaxations of a cation, with its vibrations, and its single points in four functionals and with spin–orbit coupling, in PySCF (15 atoms): 2,811 s on 8 vCPUs (AMD EPYC).", "ωB97X-D3(BJ) relaxations of an anion, with its vibrations, and its single points in four functionals and with spin–orbit coupling, in PySCF (15 atoms): 2,208 s on 8 vCPUs (AMD EPYC).", "ωB97X-D3(BJ) relaxations of a neutral species, with its vibrations, and its single points in four functionals and with spin–orbit coupling, and its ions at that structure, its Hartree–Fock orbitals and its dipole in small fields, in PySCF, 2 runs (7 to 8 atoms): 346 to 1,530 s each on 4 vCPUs (AMD EPYC).", "ωB97X-D3(BJ) relaxations of a cation, with its vibrations, and its single points in four functionals and with spin–orbit coupling, in PySCF, 2 runs (7 to 8 atoms): 206 to 1,198 s each on 4 vCPUs (AMD EPYC).", "ωB97X-D3(BJ) relaxations of an anion, with its vibrations, and its single points in four functionals and with spin–orbit coupling, in PySCF, 2 runs (7 to 8 atoms): 265 to 2,277 s each on 4 vCPUs (AMD EPYC)."]}